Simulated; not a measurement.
{"title": "Diffusion of C through OsAl, as an interstitial", "series": ["C in intermetallic compounds, between the sites", "Light impurities in OsAl, between the sites"], "method": "Plane-wave PAW DFT in VASP 6.6.1, in a neutral periodic cell of the ideal crystal, of fixed size, with no spin–orbit coupling. The supercells have no spin, though PBEsol tested the guest's main structures for a moment. The learned potentials PET-MAD-S 1.6 and PET-OMat-S 1.0 proposed structures and shaped the optimiser's steps, and give none of the values. r²SCAN relaxed them with quicker settings: a coarse 2×2×2 k-mesh, a smearing of 0.2 eV, a cutoff of 400 eV, and softer PAW datasets, some with fewer semicore shells. Those also gave the guest's force constants, by central differences with the host held still. Its final energies are single points at 500 eV, with the recommended or harder datasets, on a 5×5×5 mesh in the coarse mesh's density (Harris's energy), extrapolated from a smearing of 0.1 eV to none. For those each structure was given any symmetry that it had within 0.1 Å, and stretched to those datasets' lattice, which was relaxed at 800 eV. r²SCAN+rVV10, PBEsol and RPBE gave single points at those structures on the coarse mesh, stretched to each one's own lattice (for r²SCAN+rVV10 only to first order, by the pressure), and take r²SCAN's correction for the mesh and its force constants. Each relaxed its own gases and elements.", "search": "Between them the potentials found 8 forms and tried 60 paths. r²SCAN's runs on those that could matter numbered 4 for single points, 1 for relaxations and 1 for searches for saddles. Each new saddle that converged was followed down to its ends. Twenty random cases were searched again, harder and from another seed but with the same potentials. They gave no path that was over 0.02 eV (1%) lower. The guest may push out a host atom that stays near, but the crystal has no other defect. In a real film, grain boundaries are often much faster than the lattice.", "definitions": "A migration barrier is the highest saddle of the lowest path found on which the guest can travel without end in those directions, over its lowest form. Directions are on the conventional cell's three axes. The diffusivity is a lone interstitial's, from harmonic transition-state theory for each hop found, summed over the crystal's network of them. It counts only the guest's own vibrations, and leaves out the host's, tunnelling, recrossing, expansion, melting and changes of phase. The theory fails where a barrier is under a few kT, and an error of 0.1 eV is 0.75 decades at 400 °C. The activation energy and D₀ are those of the tangent to ln D against 1/kT. The permeability is the interstitials' steady flux times a film's thickness, with 1 bar of each named gas on one side and no guest on the other. It assumes a dilute solution, surfaces in equilibrium with the gases, and that no compound of the guest forms, so under a reactive gas it's only a coefficient, to be scaled down to the guest's real activity. A relaxation volume is the defect's swelling of the crystal at a fixed shape: the rise in the cell's pressure times its volume, over the bulk modulus for an even scaling of the perfect crystal. A free crystal's can differ much where the crystal is anisotropic or its atoms shift under pressure, and a small one even in sign. The strain energy is roughly what the even swelling would release, and hasn't been taken off.", "known_errors": "The main method was set against measurements of B, C, N or O in compounds: 1 of its activation energies was off by 8% (0.17 eV too high). That had too few cases for a verdict. Any other quantity here is unchecked. In tests, a still finer mesh moved barriers by up to 0.04 eV (3%) in eight cases, harder datasets at 600 eV by up to 0.01 eV (1%) in six, and a self-consistent density by as much in five. The fine mesh's own correction can be 0.2 eV (about 10%), so the path that the coarse one chose may not be quite the lowest. The cell's size wasn't tested. Relaxation volumes come from the coarse mesh, and were up to 12% off for five interstitials, and probably about 20% for copper's vacancy, though one doubtful test gave 50%. A hop that seemed to lie well under the highest had only one single point, which can miss its top.", "host": {"name": "OsAl", "structure": "CsCl type", "space_group": "Pm-3m (221)", "r²SCAN lattice constants, Å": [2.998, 2.998, 2.998], "r²SCAN bulk modulus, under a uniform stretch with no relaxation, GPa": 260, "supercell": "108 sites, about 13 Å or more from their images", "formation energy, eV per atom": {"r²SCAN": -0.48, "r²SCAN+rVV10": -0.46, "PBEsol": -0.37, "RPBE": -0.39}, "r²SCAN mean Bader charges, e": {"Os": -2.2, "Al": 2.2}}, "traps": "In r²SCAN, the Al vacancy binds this guest by 0.72 eV. That vacancy isn't a plain one: when alone a host atom takes another element's site. In r²SCAN, the Os vacancy binds this guest by 0.27 eV. Such traps lower the effective diffusivity, but not the steady permeation by interstitials.", "values": {"migration barrier in all three dimensions, eV": {"static": {"r²SCAN": 1.8, "r²SCAN+rVV10": 1.82, "PBEsol": 1.78, "RPBE": 1.6}, "with zero-point energies": {"r²SCAN": 1.77, "r²SCAN+rVV10": 1.8, "PBEsol": 1.76, "RPBE": 1.58}}, "agreement": "r²SCAN, r²SCAN+rVV10, PBEsol and RPBE put the lowest static barrier from 1.60 to 1.82 eV, a spread of 12% of r²SCAN's value.", "diffusivity": {"log₁₀ D, with D in m²/s": {"100 °C": {"r²SCAN": -30.6, "r²SCAN+rVV10": -31.0, "PBEsol": -30.4, "RPBE": -28.0}, "400 °C": {"r²SCAN": -19.8, "r²SCAN+rVV10": -20.0, "PBEsol": -19.7, "RPBE": -18.3}, "800 °C": {"r²SCAN": -14.8, "r²SCAN+rVV10": -14.9, "PBEsol": -14.7, "RPBE": -13.9}}, "activation energy at 400 °C, eV": {"r²SCAN": 1.8, "r²SCAN+rVV10": 1.82, "PBEsol": 1.78, "RPBE": 1.6}, "log₁₀ D₀ at 400 °C, with D₀ in m²/s": {"r²SCAN": -6.4, "r²SCAN+rVV10": -6.4, "PBEsol": -6.4, "RPBE": -6.4}}, "log₁₀ of the permeability, in atoms m⁻¹ s⁻¹": {"under CH₄ and H₂": {"100 °C": {"r²SCAN": -30.6, "r²SCAN+rVV10": -29.3, "PBEsol": -29.9, "RPBE": -29.2}, "400 °C": {"r²SCAN": -4.6, "r²SCAN+rVV10": -3.9, "PBEsol": -4.2, "RPBE": -3.8}, "800 °C": {"r²SCAN": 7.7, "r²SCAN+rVV10": 8.2, "PBEsol": 8.0, "RPBE": 8.2}}}}, "the lowest form, in r²SCAN": {"form": "The guest lies 1.5 Å from the nearest site, which is one of Al.", "guest's nearest atoms' distances, Å": {"Al": [1.92, 1.92], "Os": [2.06, 2.06, 2.06, 2.06]}, "guest's Bader charge, e": -1.54, "guest's Bader volume, Å³": 9.3, "quanta of the guest's vibrations, meV": [70, 70, 106], "relaxation volume, Å³": 7.7, "strain energy of the fixed cell, eV": 0.03, "atoms around the guest (x y z from it, Å)": "Al 0.00 1.92 0.00; Al 0.00 -1.92 0.00; Os -1.46 0.00 1.46; Os 1.46 0.00 -1.46; Os -1.46 0.00 -1.46; Os 1.46 0.00 1.46; Al 0.00 -1.53 3.00; Al -3.00 -1.53 0.00; Al 0.00 1.53 -3.00; Al 3.00 1.53 0.00; Al 0.00 -1.53 -3.00; Al 3.00 -1.53 0.00; Al 0.00 1.53 3.00; Al -3.00 1.53 0.00"}, "the highest saddle for travel in all three dimensions, in r²SCAN": {"on a hop in which": "the guest moves 1.5 Å", "form": "The guest lies 1.6 Å from the nearest site, which is one of Os.", "guest's nearest atoms' distances, Å": {"Os": [1.84, 1.84], "Al": [2.03, 2.03]}, "guest's Bader charge, e": -1.36, "guest's Bader volume, Å³": 10.0, "quanta of the guest's vibrations across the path, meV": [70, 120], "relaxation volume, Å³": 10.7, "strain energy of the fixed cell, eV": 0.06, "atoms around the guest (x y z from it, Å)": "Os -0.59 0.00 1.74; Os -0.59 0.00 -1.74; Al 1.02 1.76 0.00; Al 1.02 -1.76 0.00; Al -2.07 -1.53 0.00; Al -2.07 1.53 0.00; Os 2.39 0.00 -1.47; Os 2.39 0.00 1.47; Os -0.59 -3.01 -1.53; Os -0.59 -3.01 1.53; Os -0.59 3.01 -1.53; Os -0.59 3.01 1.53"}, "path": {"about": "These hops can be repeated without end, with any steps between forms that differ by under 0.35 Å, which are taken to have no barrier and aren't listed. Energies here are r²SCAN's with the quicker settings, which can be 0.1 eV or more off, over form A, which is the lowest. A form with no energy wasn't fully relaxed in DFT, and its shape may be a learned potential's.", "forms": {"A": {"energy, eV": 0.0, "form": "The guest lies 1.5 Å from the nearest site, which is one of Al.", "guest's nearest atoms' distances, Å": {"Al": [1.92, 1.92], "Os": [2.06, 2.06, 2.06, 2.06]}}, "B": {"energy, eV": null, "form": "The guest lies 1.5 Å from the nearest site, which is one of Os.", "guest's nearest atoms' distances, Å": {"Os": [1.79, 1.79], "Al": [2.19, 2.19, 2.2, 2.2]}}}, "hops": [{"from": "A", "to": "B", "in which": "the guest moves 1.5 Å", "top, eV": 1.78}, {"from": "B", "to": "A", "in which": "the guest moves 1.5 Å", "top, eV": 1.78}]}, "run_times": ["a perfect crystal, relaxed in r²SCAN in VASP, 5 runs (1 to 2 atoms): 27 to 137 s each on 32 vCPUs (AMD EPYC).", "a perfect crystal, relaxed in PBEsol in VASP, 4 runs (1 to 2 atoms): 27 to 79 s each on 32 vCPUs (AMD EPYC).", "a perfect crystal, relaxed in RPBE in VASP, 4 runs (1 to 2 atoms): 27 to 114 s each on 32 vCPUs (AMD EPYC, Intel Xeon).", "a perfect crystal, relaxed in r²SCAN+rVV10 in VASP, 4 runs (1 to 2 atoms): 52 to 134 s each on 32 vCPUs (AMD EPYC, Intel Xeon).", "a reference gas, relaxed in r²SCAN in VASP, with its vibrations, 2 runs (2 to 5 atoms): 197 to 443 s each on 16 vCPUs (AMD EPYC).", "a reference gas, relaxed in PBEsol in VASP, with its vibrations, 2 runs (2 to 5 atoms): 195 to 223 s each on 16 vCPUs (AMD EPYC).", "a reference gas, relaxed in RPBE in VASP, with its vibrations, 2 runs (2 to 5 atoms): 90 to 269 s each on 16 vCPUs (AMD EPYC, Intel Xeon).", "a reference gas, relaxed in r²SCAN+rVV10 in VASP, with its vibrations, 2 runs (2 to 5 atoms): 550 to 2,214 s each on 16 vCPUs (AMD EPYC).", "single points in r²SCAN and r²SCAN+rVV10 in VASP, with Bader charges by critic2, and r²SCAN's levels on the fine mesh, 3 runs (108 to 109 atoms): 2,619 to 3,620 s each on 32 vCPUs (AMD EPYC, Intel Xeon).", "a PBEsol single point in VASP, on the coarse mesh, 3 runs (108 to 109 atoms): 424 to 725 s each on 16 vCPUs (AMD EPYC, Intel Xeon).", "a RPBE single point in VASP, on the coarse mesh, 3 runs (108 to 109 atoms): 488 to 582 s each on 16 vCPUs (AMD EPYC, Intel Xeon).", "a search for forms and paths with the learned potential PET-MAD-S 1.6, which only proposes structures (109 atoms): 612 s on 8 vCPUs (AMD EPYC).", "a search for forms and paths with the learned potential PET-OMat-S 1.0, which only proposes structures (109 atoms): 802 s on 8 vCPUs (AMD EPYC).", "the choice of the next runs, with any further paths from the learned potential PET-MAD-S 1.6, 3 runs: 1 to 2 s each on 4 vCPUs (AMD EPYC).", "a r²SCAN single point in VASP, to screen a proposed structure, 4 runs (109 atoms): 299 to 1,327 s each on 16 vCPUs (AMD EPYC, Intel Xeon).", "a r²SCAN relaxation in VASP, with the guest's force constants (109 atoms): 1,527 s on 32 vCPUs (AMD EPYC).", "a r²SCAN search for a saddle in VASP, with the guest's force constants and a descent to its ends (109 atoms): 3,289 s on 32 vCPUs (AMD EPYC).", "PBEsol single points in VASP, with and without spin, 2 runs (109 atoms): 1,111 to 1,771 s each on 16 vCPUs (AMD EPYC, Intel Xeon)."]}